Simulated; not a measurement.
{"formula": "SrLaCuSbO6", "space_group": "Pc", "property": "magnetic ordering temperature, exchange couplings and magnons", "method": {"name": "r²SCAN+U (U = 3 eV on Cu) fit to collinear orders' energies, with a classical Monte Carlo", "program": "The DFT code and UppASD 6.0.2", "known_error": "Our tests had too few crystals with such spins to give its error."}, "notes": ["The couplings are from the energies of collinear orders, with the relaxed crystal held. 17 runs were made, in cells of up to 40 atoms. The k-meshes have 24 to 36 points.", "Without a U, this fit gave KCuF₃ five times its measured temperature, so with spins on Cu its temperatures may be far too high.", "The Curie–Weiss temperature is much rougher than an ordering temperature, and can have the wrong sign where couplings compete.", "A coupling's neighbours are the number of such pairs that an atom of its first site has, on average.", "With the same couplings, quantum spins S would have mean-field and Curie–Weiss temperatures (S + 1)/S times as large as these classical ones.", "With a U the couplings and magnons may still be too strong. Classical spins order too low, which can hide that in the temperature.", "The values leave out spin–orbit coupling.", "The remaining notes are on the crystal's structure and ground state.", "In our tests on ten oxides and oxychlorides of divalent Cu, the gap in r²SCAN with a U missed measured ones by 0.4 eV on average, and was from 1.0 too narrow to 0.4 too wide.", "r²SCAN+U can choose the wrong magnetic order, or give one to a crystal that really has none."], "caution": "Some of these results are doubtful; see the notes after them.", "values": {"neel_temperature_K": 13, "mean_field_temperature_K": 31, "curie_weiss_temperature_K": -27, "model_keeps_the_order": true, "magnon_bandwidth_meV": 18, "fastest_magnon_speed_km_per_s": 11, "mean_spins_with_what_they_induce_μB": {"Cu": 1.0}, "chief_couplings": [{"pair": "Cu–Cu", "distance_Å": 5.5, "neighbours": 2, "spins": "opposed", "J_meV": -1.14}, {"pair": "Cu–Cu", "distance_Å": 5.52, "neighbours": 2, "spins": "opposed", "J_meV": -3.08}, {"pair": "Cu–Cu", "distance_Å": 5.73, "neighbours": 2, "spins": "half opposed", "J_meV": 0.23}, {"pair": "Cu–Cu", "distance_Å": 5.75, "neighbours": 2, "spins": "half opposed", "J_meV": 0.3}, {"pair": "Cu–Cu", "distance_Å": 5.77, "neighbours": 2, "spins": "half opposed", "J_meV": 0.14}, {"pair": "Cu–Cu", "distance_Å": 5.79, "neighbours": 2, "spins": "half opposed", "J_meV": 0.2}, {"pair": "Cu–Cu", "distance_Å": 7.79, "neighbours": 2, "spins": "parallel", "J_meV": -0.16}]}, "structure": {"cell": {"a": 5.497, "b": 5.517, "c": 10.058, "beta": 122.47}, "sites": [["Sr", "2a", 0, 0.2229, 0], ["La", "2a", 0.4663, 0.2826, 0.4955], ["Cu", "2a", 0.2385, 0.2482, 0.7496], ["Sb", "2a", 0.7353, 0.2496, 0.2481], ["O", "2a", 0.0042, 0.4734, 0.7938], ["O", "2a", 0.0658, 0.0365, 0.2917], ["O", "2a", 0.4173, 0.4731, 0.2084], ["O", "2a", 0.4795, 0.0371, 0.7025], ["O", "2a", 0.5774, 0.268, 0.0216], ["O", "2a", 0.8768, 0.2387, 0.4739]], "relaxed_in": "r²SCAN+U (U = 3 eV on Cu)", "starting_structure": "a calculated one from the Materials Project"}, "ground_state": {"method": "r²SCAN+U", "program": "dft", "energy_above_hull_meV_per_atom": 22, "magnetic_order": "antiferromagnetic"}, "notes_on_the_results": {"notes": ["They are fitted to E = −Σ J e·e over pairs of unit vectors, so a positive J favours parallel spins. There are 7 couplings, out to 7.8 Å, which take in those of longer bonds. The fit has no separate term for one bond within that reach, at 7.79 Å, so its coupling is either missing or taken in by others. The fit misses the energies by 0.01 meV per spin, where those energies span 9.3 meV per spin.", "All of one atom's couplings add up to: Cu +8.13 meV. In such a sum each counts as positive where it favours this order. In the model, parallel spins lie 7.6 meV per spin above this order, with the structure held.", "This order isn't quite stable in the model, but cooling it in UppASD finds nothing that is lower by a thousandth of its energy.", "In one direction its order has next to no stiffness, since its layers or chains are hardly coupled or since couplings cancel, and a lone layer or chain of such spins never quite orders. So the Monte Carlo's figure is only an estimate: the temperature at which the order spreads across the finite sample that was simulated, or across one of its layers. Whether and where the real crystal orders would depend on its anisotropy and on quantum fluctuations, which are left out.", "The magnons are from linear spin-wave theory without anisotropy. The long waves' speed in the slowest direction couldn't be settled."]}, "run_times": {"this_property": ["r²SCAN+U single point, 16 runs (spin-polarised): from 16 s (20 atoms, 36 k-points) to 38 s (40 atoms, 24 k-points) on 16 vCPUs (AMD EPYC), summing to 7.0 min.", "r²SCAN+U single point (20 atoms, 36 k-points, spin-polarised): 32 s on 4 vCPUs (AMD EPYC).", "UppASD, classical Heisenberg Monte Carlo temperature scan with the model's ground state and spin waves (4 spins and 28 couplings per cell, supercells of some thousands of spins): 72 s on 16 vCPUs (AMD EPYC).", "Together these used 2.2 vCPU-hours."]}}